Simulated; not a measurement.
{"formula": "AgAlSiO4", "space_group": "R3c", "property": "band gap", "method": {"name": "HSE06, without phonons or spin–orbit coupling, but for the values that name the coupling", "program": "dft", "known_error": "In our tests on crystals other than halides to which it gave 4 to 6 eV, HSE06 missed 14 measured band gaps by 0.4 eV on average, nearly always too narrow, and 28 edges of absorption by as much, either way."}, "values": {"band_gap_eV": 4.23, "gap_type": "direct", "valence_top_at": "Γ", "conduction_bottom_at": "Γ", "least_direct_gap_eV": 4.23, "band_gap_with_spin_orbit_eV": 4.13}, "structure": {"cell": {"a": 12.929, "c": 15.785}, "sites": [["Ag", "18b", 0.0084, 0.5029, 0], ["Al", "18b", -0.0002, 0.2461, 0.0012], ["Si", "18b", 0.0008, 0.2505, 0.5011], ["O", "18b", 0.0345, 0.361, 0.5665], ["O", "18b", 0.0354, 0.3632, 0.073], ["O", "18b", 0.099, 0.2098, 0.5006], ["O", "18b", 0.1922, 0.3965, 0.1966]], "relaxed_in": "r²SCAN", "starting_structure": "a calculated one from the Materials Project"}, "ground_state": {"method": "r²SCAN", "program": "dft", "energy_above_hull_meV_per_atom": 68, "band_gap_eV": 3.0, "magnetic_order": "none"}, "notes_on_the_results": {"notes": ["The gap with spin–orbit coupling is HSE06's, less the 0.10 eV that the coupling takes from the gap in r²SCAN on this structure."]}, "run_times": {"this_property": ["HSE06 single point with band energies (42 atoms, 3×3×3 k-mesh, bands at 3 k-points): 62 s on 32 vCPUs (AMD EPYC).", "r²SCAN+SOC single point with band energies (42 atoms, 3×3×3 k-mesh, with a search for the band edges over many further k-points): 5.5 min on 16 vCPUs (Intel Xeon).", "Together these used 2.0 vCPU-hours.", "Of these, the runs added for a study of the band edges with spin–orbit coupling (methods run: r²SCAN+SOC) used 88 vCPU-minutes.", "A calculation may also rest on runs that weren't added for it."]}}